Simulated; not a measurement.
{"formula": "BaCa5Ag6", "space_group": "Cmmm", "property": "relaxed structure and formation energy", "method": {"name": "r²SCAN", "program": "dft", "known_error": "On alloys and other crystals with few anions or none in our tests, it missed measured formation enthalpies by 0.05 eV per atom and volumes by 1.5% on average. Its competing phases and elements may have used any of our builds. Put on one zero, their energies agreed within 0.13 meV per atom in nine of ten, but about one magnetic run in fifty ended in another state."}, "notes": ["A learned potential took the relaxation's first steps, and DFT finished it. No distortion of lower symmetry was looked for, except any that an order of spins or orbitals brings, so the crystal may be unstable against one.", "The hull is built from a list of measured and predicted phases of these elements, in the same method. Most of those were relaxed by a learned potential and then loosely by DFT, which in a few left the potential's cell as it was.", "In our tests the cohesive energies of 22 transition metals missed by 0.4 eV per atom on average, and a compound carries its elements' errors in proportion.", "The states at the Fermi level are averaged over about 0.1 eV.", "A label such as Ca1 counts that element's sites, in the structure's order.", "The formation energy is relative to bcc Ba, fcc Ca and fcc Ag.", "Our list of phases has no other structure of this formula, so none was compared."], "structure": {"cell": {"a": 5.328, "b": 16.027, "c": 7.449}, "sites": [["Ba", "2a", 0, 0, 0], ["Ca", "2d", 0, 0, 0.5], ["Ca", "4i", 0, 0.33, 0], ["Ca", "4j", 0, 0.3341, 0.5], ["Ag", "4l", 0, 0.5, 0.2772], ["Ag", "8n", 0, 0.1741, 0.2656]], "relaxed_in": "r²SCAN", "before_relaxation": {"source": "a calculated one from the Alexandria database", "space_group": "P2/m", "cell": {"a": 5.353, "b": 7.572, "c": 8.449, "beta": 107.83}, "sites": [["Ba", "1a", 0, 0, 0], ["Ca", "1b", 0, 0.5, 0], ["Ca", "2m", 0.3316, 0, 0.6607], ["Ca", "2n", 0.3369, 0.5, 0.6687], ["Ag", "2j", 0.5, 0.2765, 0], ["Ag", "4o", 0.1695, 0.2637, 0.3484]]}}, "values": {"formation_energy_eV_per_atom": -0.249, "energy_above_hull_meV_per_atom": 51, "cohesive_energy_eV_per_atom": 2.72, "band_gap_eV": 0.0, "states_at_fermi_level_per_eV_per_atom": 0.74, "unenhanced_sommerfeld_coefficient_mJ_per_K2_per_mol_of_atoms": 1.74, "density_g_per_cm3": 5.14, "volume_Å3_per_atom": 26.51, "magnetic_order": "none", "dimensions_of_bonding": 3, "is_polar": false, "nearest_neighbours_Å": {"Ca–Ag": 3.1, "Ba–Ag": 3.37}, "neighbours": {"Ba": "8 Ag (4 at 3.37 and 4 at 3.42 Å) and 6 Ca (2 at 3.72 and 4 at 3.81 Å)", "Ca1": "8 Ag (4 at 3.14 and 4 at 3.29 Å) and 2 Ba at 3.72 Å", "Ca2": "8 Ag (2 at 3.19, 4 at 3.32 and 2 at 3.42 Å), 4 Ca (2 at 3.70 and 2 at 3.73 Å) and 2 Ba at 3.81 Å", "Ca3": "8 Ag (2 at 3.10, 2 at 3.13 and 4 at 3.19 Å) and 6 Ca (2 at 3.73, 2 at 3.76 and 2 at 3.79 Å)", "Ag1": "6 Ca (2 at 3.13, 2 at 3.14 and 2 at 3.42 Å), 1 Ag at 3.32 Å and 2 Ba at 3.37 Å", "Ag2": "7 Ca at 3.10 to 3.32 Å, 1 Ba at 3.42 Å and 3 Ag (1 at 3.49 and 2 at 3.61 Å)"}, "lowest_mixture_of_other_formulas": [{"formula": "CaAg", "space_group": "Pnma", "share_of_atoms": 0.833, "formation_energy_eV_per_atom": -0.308, "structure_is_by_analogy": true}, {"formula": "BaAg", "space_group": "Pnma", "share_of_atoms": 0.167, "formation_energy_eV_per_atom": -0.267, "structure_is_from": "the Materials Project"}], "energy_above_that_mixture_meV_per_atom": 51}, "notes_on_the_results": {"notes": ["The crystal's relaxation began in space group P2/m with 12 atoms in the primitive cell, and ended within 0.03 Å of the higher symmetry of space group Cmmm.", "The CaAg in the mixture lies 2 meV per atom below a measured form, which is in space group Cmcm (COD 1509163).", "No lower state came from starting with parallel spins."]}, "run_times": {"relaxation_and_ground_state": ["The learned potential PET-MAD, first guess at the structure, which DFT may not use (12 atoms): 15 s on 4 vCPUs (AMD EPYC).", "r²SCAN single point, 2 runs (12 atoms): 16 s (120 k-points, light settings) and 31 s (36 k-points, spin-polarised) on 4 vCPUs (AMD EPYC).", "r²SCAN single point, 2 runs (12 atoms, 120 k-points, spin-polarised, light settings): 14 to 15 s each on 16 vCPUs (AMD EPYC).", "r²SCAN relaxation, 2 runs (12 atoms): 24 s (144 k-points, 6 steps) and 27 s (270 k-points, 4 steps) on 16 vCPUs (AMD EPYC).", "r²SCAN single point with band energies (12 atoms, 144 k-points, bands at 220 k-points): 23 s on 16 vCPUs (AMD EPYC).", "Together these used 32 vCPU-minutes."]}}